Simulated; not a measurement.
{"formula": "YbNiO3", "space_group": "P2_1/c", "property": "refractive index and optical absorption", "method": {"name": "r²SCAN+U by independent particles, moved to HSE06's gap, without excitons, local fields, phonons or spin–orbit coupling", "program": "dft", "known_error": "We have no test on compounds of ytterbium, and in our tests on 54 other crystals with direct gaps over 1.2 eV, it missed the refractive index measured below the gap by 3% on average."}, "notes": ["Spin–orbit coupling, which is left out, splits a partly filled f shell, and may change the gap and this spectrum markedly.", "HSE06 can hold up moments and open a false gap in a compound that is really a metal, as many with one d electron or a mixed valence are.", "The onsets share the error of HSE06's gap. In our tests on 44 magnetic insulators of 3d metals, HSE06 missed the measured gap, mostly an edge of absorption, by 0.7 eV on average, and was usually too wide.", "Coordinates of k are in the reciprocal axes of the conventional cell.", "The remaining notes are on the crystal's structure and ground state.", "r²SCAN binds trivalent Yb too weakly, by about 0.6 eV for each Yb atom beyond its usual error, and divalent YbCl₂ by 0.4, in our tests against measurement. It also puts Yb's filled 4f levels too high, which narrows the gap of a compound of divalent Yb or closes it.", "Beside the open 4f shell of trivalent Ce, Eu or Yb, the gap in r²SCAN+U usually opens at the 4f levels, and was 4 to 8 times too narrow in our tests on five oxides.", "r²SCAN+U can choose the wrong magnetic order, or give one to a crystal that really has none."], "caution": "Some of these results are doubtful; see the notes after them.", "values": {"refractive_index_at_long_wavelengths": 3.49, "electronic_permittivity": 12.2, "refractive_index_at_589_nm": 2.49, "refractive_index_at_589_nm_by_polarisation": {"along b": 2.37, "perpendicular to the ab plane": 2.53, "along a": 2.6}, "birefringence_at_long_wavelengths": 0.227, "birefringence_at_589_nm": 0.23, "abbe_number": null, "onset_of_direct_absorption_at_1_per_μm_eV": 1.3, "onset_above_band_gap_eV": 0.22, "onset_of_direct_absorption_at_10_per_μm_eV": 1.4, "direct_absorption_at_589_nm_per_μm": 54, "efficiency_of_an_ideal_solar_cell_0.5_μm_thick_by_direct_absorption_percent": 26.3}, "structure": {"cell": {"a": 5.139, "b": 5.475, "c": 8.975, "beta": 124.86}, "sites": [["Yb", "4e", 0.2269, 0.0751, 0.7491], ["Ni", "2a", 0, 0, 0], ["Ni", "2d", 0.5, 0, 0.5], ["O", "4e", 0.1451, 0.1899, 0.4459], ["O", "4e", 0.2572, 0.7035, 0.4429], ["O", "4e", 0.3666, 0.0355, 0.2561]], "relaxed_in": "r²SCAN+U (U = 2.4 eV on Ni)", "starting_structure": "a measured one from the Crystallography Open Database"}, "ground_state": {"method": "r²SCAN+U", "program": "dft", "energy_above_hull_meV_per_atom": 5, "magnetic_order": "ferrimagnetic"}, "notes_on_the_results": {"notes": ["The shift to HSE06's gap, of 0.97 eV, is probably set by d or f levels. It would then be false for the other transitions, and this spectrum far from the real one.", "Every transition is moved up by 0.97 eV, which makes the least direct gap 1.26 eV, as in HSE06. The band gap in HSE06 is 1.09 eV, and without phonons nothing is absorbed between the two.", "The transition across r²SCAN+U's least direct gap, at the zone-boundary point k = (0.5, 0, 0), is weak: its Kane energy 2|p|²/m is 0.27 eV, as a mean over polarisations. The first transition at that point whose mean Kane energy is 1 eV or more lies 0.44 eV higher.", "The polarisations' onsets lie close together: their spread, from where one reaches 1 per μm to where all do, is 0.07 eV.", "Up to 8 eV, the mean ε₂, smoothed by 0.1 eV, has peaks of 22 at 1.8 eV, 4.4 at 3.9 eV and 2.2 at 7.3 eV.", "Light of 589 nm lies above the direct gap, so the index there is the real part of a complex one, which we haven't tested and which can change fast with the wavelength. The mean index doesn't rise from 656 nm to 486, where it is 3.26 and 1.79, so it has no Abbe number.", "Sunlight (AM1.5G) offers 44.4 mA/cm² above the band gap of 1.09 eV, of which a film 500 nm thick on a mirror, with no reflection at its front, absorbs 36.2 by direct transitions. With only the radiative loss of a perfect absorber with that gap, a film's efficiency would be 26.3%. That is as uncertain as the absorption near the edge.", "The shift exceeds the gap that it corrects, so the strength of the absorption near the edge is uncertain. Where that absorption is strong, the index is uncertain too, even at long wavelengths. In a magnet one shift for all transitions is crude, and those within an ion's own shell, which colour many such crystals, are missing. r²SCAN+U misplaces the f levels of Yb, so the transitions from or to them are unreliable."]}, "run_times": {"this_property": ["HSE06 single point with band energies (20 atoms, 36 k-points, bands at 11 k-points, spin-polarised): 43 min on 16 vCPUs (AMD EPYC).", "r²SCAN+U single point with independent-particle optics, with its SCF unconverged, 3 runs (20 atoms, 192 k-points, spin-polarised): from 3.3 min (1 k-point for the optics, 63 empty bands) to 6.7 min (90 empty bands) on 16 vCPUs (AMD EPYC), summing to 14 min.", "r²SCAN+U single point with independent-particle optics, 2 runs (20 atoms, 192 k-points, spin-polarised): 5.5 min (1 k-point for the optics, 63 empty bands) and 45 min (90 empty bands, k·p interpolation between the k-points) on 32 vCPUs (AMD EPYC).", "Together these used 42 vCPU-hours."]}}